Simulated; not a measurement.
{"formula": "CaEuAu2Bi2", "space_group": "P3m1", "property": "band gap", "method": {"name": "HSE06, without phonons or spin–orbit coupling", "program": "dft", "known_error": "In our tests HSE06 closed several narrow gaps, of up to 0.3 eV, and an optical one of 0.75 eV. A zero can also be false where the real crystal has a lower symmetry."}, "notes": ["The run keeps the crystal's symmetry, so it could miss a gap that needs orbitals or charges to order.", "The remaining notes are on the crystal's structure and ground state.", "r²SCAN puts Eu's filled 4f levels too high, which narrows the gap of a compound of divalent Eu or closes it, and its volume can be 5% too small."], "caution": "The crystal's structure or ground state is in some doubt; see the notes after the results.", "values": {"band_gap_eV": 0.0}, "structure": {"cell": {"a": 4.811, "c": 7.871}, "sites": [["Ca", "1a", 0, 0, 0], ["Eu", "1a", 0, 0, 0.4971], ["Au", "1b", "1/3", "2/3", 0.1755], ["Au", "1c", "2/3", "1/3", 0.6934], ["Bi", "1b", "1/3", "2/3", 0.7797], ["Bi", "1c", "2/3", "1/3", 0.2724]], "relaxed_in": "r²SCAN+rVV10", "starting_structure": "a calculated one from the Open Quantum Materials Database"}, "ground_state": {"method": "r²SCAN+rVV10", "program": "dft", "energy_above_hull_meV_per_atom": 20, "band_gap_eV": 0.0, "band_gap_with_spin_orbit_eV": 0.0, "magnetic_order": "ferromagnetic", "kind_of_order_is_decided_in_this_method": false}, "notes_on_the_results": {"notes": ["Neither spin has a gap at the Fermi level in HSE06.", "The remaining notes are on the crystal's structure and ground state.", "The magnetic order is undecided, since the lowest states are too close to rank with confidence.", "Spin–orbit coupling takes the ground state's density of states at the Fermi level from 0.07 to 0.10 per eV per atom.", "r²SCAN+rVV10 can choose the wrong magnetic order in a metal."]}, "run_times": {"this_property": ["HSE06 single point with band energies, 2 runs (6 atoms, 144 k-points, bands at 4 k-points, spin-polarised): 95 s to 3.6 min each on 16 vCPUs (Intel Xeon).", "PBEsol+U single point, 2 runs (6 atoms, 18 k-points, spin-polarised): 5 to 6 s each on 4 vCPUs (Intel Xeon).", "PBEsol+U search for the lowest filling of the orbitals (6 atoms, 18 k-points, spin-polarised, light settings): 16 s on 4 vCPUs (Intel Xeon).", "Together these used 85 vCPU-minutes."]}}